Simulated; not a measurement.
{"what": "the Si 2p, Hf 4f and O 1s XPS lines at a defect", "defect": "a vacancy of O", "place": "0.6 Å into the amorphous SiO₂ from interface 1, orthorhombic Hf₀.₅Zr₀.₅O₂(100) under amorphous SiO₂", "stack": "orthorhombic Hf₀.₅Zr₀.₅O₂(100) on amorphous SiO₂", "series": ["XPS lines: the O vacancy in a stack of orthorhombic Hf₀.₅Zr₀.₅O₂(100) on amorphous SiO₂, by its depth at interface 1, orthorhombic Hf₀.₅Zr₀.₅O₂(100) under amorphous SiO₂"], "model": "The clean cell has 261 atoms and is 11.3 × 11.3 Å in the plane. It repeats 13 Å of orthorhombic Hf₀.₅Zr₀.₅O₂ and 13 Å of amorphous SiO₂, with no vacuum. The periodic stack has 13 Å of orthorhombic Hf₀.₅Zr₀.₅O₂(100), at its own lattice, and 13 Å of amorphous SiO₂, with two abrupt interfaces and no hydrogen. The crystal's longest axis is normal to the interfaces, so it is polarised along them, and not across them. The glass was melted and quenched between the crystal's faces, with springs to keep the crystal whole, on the learned potential NEP89, and then annealed on the learned potential PET-MAD, while a restraint kept the layers from polarising along the normal. This one was chosen from 8 that r²SCAN relaxed, by their energies, gaps, built-in fields and odd coordinations. It was made with Hf, of which Zr then replaced half, in an ordered pattern. r²SCAN aged it by keeping whichever of 252 local disturbances lowered it, and relaxed its atoms and its period. It is one model of many possible local structures.", "method": "XPS binding energies by ΔSCF in VASP 6.6.1, with plane waves to 420 eV and PAW potentials, in the screened hybrid HSE06, the meta-GGA r²SCAN and the GGA PBEsol, each self-consistent. A binding energy is the total energy with one core electron taken from one atom, less the ground state's, with the atoms held. The valence electrons relax about the hole. The hole is spherical and has no spin, and the other core electrons are frozen, so there are no multiplets, spin–orbit splittings, satellites or widths. The structures were relaxed beforehand in our DFT code's HSE06. The runs have the one k-point (¼, ¼, ¼). The electron leaves the cell, and the hole's periodic images are removed by this study's own solution of Komsa and Pasquarello's model, with the layers' calculated optical permittivities. That leaves a lone hole at its nearest interface, with the thick layer on each side going on for ever, and with any layer of under 8.5 Å between them as it is. No layer has free carriers. The defect has the lowest form that a search found near its site, from starts that were built by rule or proposed by learned potentials. It's named as it was built, and its bonds show what it became. Only a few of the added and near atoms have a hole. Most near ones were picked for a bond to an added atom or for the largest change of their potential in our DFT code, so they aren't typical. Each charge has the spin that a search for lower electronic states found in our DFT code, and keeps it with the hole. Of the charges that stayed at the defect, those given are up to three that HSE06 has lowest as the Fermi level crosses the gap of orthorhombic Hf₀.₅Zr₀.₅O₂, with the one at its top, and the neutral one of a bare O vacancy. None under −4 was tried, and those over +4 only for some impurities and added protons. The defect's own images are removed by that model too, with static permittivities, and its cell is lined up with the clean stack at the far atoms. The PAW files are Hf_sv_GW, O, Si_GW and Zr_sv. VASP's warning from BRMIX comes once, as a charged cell's run starts from neutral atoms' densities, and is harmless there. Where mixing didn't settle, a run went on by direct minimisation, and any error from FEXCP is that first try's.", "known_errors": "Against measurements, this study's HSE06 values (r²SCAN's at metals) were off on average by 0.32 eV (28.4%) in 55 shifts of atoms at interfaces or defects (with the right sign in 50 of the 51 of 0.3 eV or more), 0.33 eV (12.1%) in 16 shifts between layers (with the right sign in 16 of the 16 of 0.3 eV or more) and 0.42 eV (42% of a typical shift of 1 eV) in 38 lines counted from another element's or from a metal's Fermi level. Our marks are 25% with nine right signs in ten for each of the first two groups, and 0.5 eV for the third. By those, the first misses. Without GeO₂'s values, whose miss led us to change Ge's PAW file, the first group was 0.29 eV (26.6%) off, and the first misses. 49 more measured values have no calculated one. A measured peak's assignment to a bonding is itself often inferred, and some were measured on another shell, as Ga's and Ge's 3d. Of the shifts in the first two groups, Si's 36 were 0.20 eV (10.8%) off; O's 12 were 0.50 eV (32.1%) off. As a test of the frozen core, HSE06's shifts between gas molecules were set against all-electron ΔSCF in PySCF: Si 2p was, on average over 5 shifts, 0.26 eV (12%) too large; Hf 4f was, on average over 3 shifts, 0.29 eV (21%) too large; O 1s was, on average over 15 shifts, 0.02 eV (1%) off. In r²SCAN, a cell of twice the area moved six shifts in three clean stacks by up to 0.04 eV (4% of a shift of 1 eV), and a 4 × 4 mesh of k-points by up to 0.01. A shift between two layers includes this model's interface dipole. Its error can only be judged from the band offsets, which have the functional's own error too. Over this study's defects the size checks average 0.02, 0.03 and 0.07 eV at charges 0, ±1 and ±2 (about 9, 3 and 6% of the initial-state changes), though far-reaching forms have none. At ±3 and ±4, where few have one, the correction for the defect's images averages 0.4 eV (25%). No higher charge has one, so those are the least sure. ", "notes": ["With the defect in charge +2, O135 lies 2.1 Å from its own site in the clean stack; 10 bonds beyond the defect's own atoms have formed or broken, so the changes include a rearrangement of the stack.", "With the defect in charge 0, 5 bonds beyond the defect's own atoms have formed or broken, so the changes include a rearrangement of the stack."], "conventions": "A shift is positive where the binding energy is higher, and counts from a layer's mean line in the clean stack: Si 2p from that of the amorphous SiO₂ and Hf 4f and O 1s from that of the orthorhombic Hf₀.₅Zr₀.₅O₂. A mean line is that of the layer's regular inner atoms, with their mean initial state and the mean screening of up to three of them. A shift's initial-state part is that of the core's Kohn–Sham level in the ground state, and its final-state part is the rest, which comes from how the hole is screened. Each binding energy is calculated as a difference from the same line in a gas, and put on an absolute scale by the measured Si 2p at 107.3 eV in SiH₄ (as given in Ozaki, arXiv:1607.05544, 2016) and O 1s at 539.9 eV in H₂O (as given in Huang, J. Chem. Theory Comput., 20, 7990, 2024). A shift uses no measured value. The valence edge of orthorhombic Hf₀.₅Zr₀.₅O₂ is its bulk's, at the layer's middle in the clean stack, in each functional's own bands, and a crystal's includes spin–orbit coupling. Its distance from this cell's last filled level is our DFT code's, with r²SCAN's for PBEsol. A measurement from the Fermi level is higher by that level's height over the edge. An IAO charge is an atom's charge in our DFT code's intrinsic atomic orbitals, in HSE06, without the hole. Atoms keep their numbers in the clean stack. A depth counts from the plane that divides two layers, which an interface's own atoms can lie on either side of. Interface 1 is orthorhombic Hf₀.₅Zr₀.₅O₂(100) under amorphous SiO₂. Interface 2 is orthorhombic Hf₀.₅Zr₀.₅O₂(100) over amorphous SiO₂. Added atoms follow the last. A change is an atom's binding energy with the defect, less its own in the clean stack. Places in Å count from the defect's centre, with z across the layers.", "mean_lines_of_the_clean_stack": [{"line": "Hf 4f", "layer": "orthorhombic Hf₀.₅Zr₀.₅O₂", "inner_atoms": 15, "of_which_a_hole_counts_in_the_mean": 3, "shift_eV": "the zero", "Hf 4f binding energy from the valence edge of orthorhombic Hf₀.₅Zr₀.₅O₂, less that of gaseous HfF₄ from the vacuum, eV": {"HSE06": -11.66, "r²SCAN": -10.88, "PBEsol": -10.62}, "standard_deviation_of_their_initial_state_shifts_in_PBEsol_eV": 0.1, "slope_of_the_layer's_initial_state_shifts_along_z_in_PBEsol_eV_per_nm": 0.14, "part of the line that is screening by the other layers, in the continuum model, eV": 0.06}, {"line": "O 1s", "layer": "orthorhombic Hf₀.₅Zr₀.₅O₂", "inner_atoms": 46, "of_which_a_hole_counts_in_the_mean": 3, "shift_eV": "the zero", "O 1s binding energy from the valence edge of orthorhombic Hf₀.₅Zr₀.₅O₂, eV": {"HSE06": 527.29, "r²SCAN": 527.99, "PBEsol": 528.4}, "standard_deviation_of_their_initial_state_shifts_in_PBEsol_eV": 0.2, "slope_of_the_layer's_initial_state_shifts_along_z_in_PBEsol_eV_per_nm": 0.14, "part of the line that is screening by the other layers, in the continuum model, eV": 0.05}, {"line": "Si 2p", "layer": "amorphous SiO₂", "inner_atoms": 22, "of_which_a_hole_counts_in_the_mean": 3, "shift_eV": "the zero", "Si 2p binding energy from the valence edge of orthorhombic Hf₀.₅Zr₀.₅O₂, eV": {"HSE06": 100.08, "r²SCAN": 100.8, "PBEsol": 100.9}, "standard_deviation_of_their_initial_state_shifts_in_PBEsol_eV": 0.19, "slope_of_the_layer's_initial_state_shifts_along_z_in_PBEsol_eV_per_nm": -0.28, "part of the line that is screening by the other layers, in the continuum model, eV": -0.11}, {"line": "O 1s", "layer": "amorphous SiO₂", "inner_atoms": 40, "of_which_a_hole_counts_in_the_mean": 3, "shift_eV": {"HSE06": 1.84, "r²SCAN": 1.93, "PBEsol": 1.84}, "O 1s binding energy from the valence edge of orthorhombic Hf₀.₅Zr₀.₅O₂, eV": {"HSE06": 529.13, "r²SCAN": 529.92, "PBEsol": 530.24}, "standard_deviation_of_their_initial_state_shifts_in_PBEsol_eV": 0.16, "slope_of_the_layer's_initial_state_shifts_along_z_in_PBEsol_eV_per_nm": -0.28, "part of the line that is screening by the other layers, in the continuum model, eV": -0.11}], "the_same_atoms_in_the_clean_stack": [{"atom": "Si154", "place": "1.4 Å into the amorphous SiO₂ from interface 1", "bonds_angstrom": {"O145": 1.592, "O237": 1.611, "O141": 1.621, "O242": 1.704}, "iao_charge": 1.77, "Si 2p shift, eV": {"HSE06": -0.33, "r²SCAN": -0.37, "PBEsol": -0.38}, "parts_of_PBEsol's_shift_eV": {"initial_state": 0.03, "final_state": -0.41}}, {"atom": "Hf48", "place": "0.9 Å into the orthorhombic Hf₀.₅Zr₀.₅O₂ from interface 1", "bonds_angstrom": {"O145": 2.042, "O241": 2.056, "O197": 2.059, "O128": 2.062, "O118": 2.192, "O107": 2.299}, "iao_charge": 1.65, "Hf 4f shift, eV": {"HSE06": 0.6, "r²SCAN": 0.56, "PBEsol": 0.54}, "parts_of_PBEsol's_shift_eV": {"initial_state": 0.37, "final_state": 0.17}}, {"atom": "O135", "place": "0.8 Å into the amorphous SiO₂ from interface 1", "bonds_angstrom": {"Si159": 1.597, "Hf50": 2.052}, "bond_angles_degrees": [100], "iao_charge": -0.88, "O 1s shift, eV": {"HSE06": -0.32, "r²SCAN": -0.27, "PBEsol": -0.28}, "parts_of_PBEsol's_shift_eV": {"initial_state": -1.06, "final_state": 0.78}}], "with_the_defect": [{"charge": "+2", "net_spin_moment_mu_B": 0, "Fermi levels at which our DFT code's HSE06 has it lowest of the charges that stayed at the defect, in eV over the valence edge of orthorhombic Hf₀.₅Zr₀.₅O₂ where that layer comes nearest, in a gap of 5.57 eV": [0.0, 4.18], "place": "0.6 Å into the amorphous SiO₂ from interface 1", "new_bonds_angstrom": {"Hf49–O250": 2.23, "O135–Si154": 1.62, "O135–Si169": 1.62, "Si159–O205": 1.64}, "broken_bonds_angstrom": {"Zr34–O115": 3.19, "Zr42–O197": 3.48, "Hf46–O98": 2.9, "Hf49–O205": 3.5, "Hf50–O135": 3.2, "O135–Si159": 3.38, "Si169–O242": 2.75}, "atoms_with_a_hole": [{"atom": "Si154", "which": "2.2 Å from the defect's centre", "place": "1.5 Å into the amorphous SiO₂ from interface 1", "bonds_angstrom": {"O141": 1.589, "O237": 1.618, "O135": 1.62, "O242": 1.641}, "iao_charge": 1.78, "Si 2p shift, eV": {"HSE06": 0.14, "r²SCAN": 0.08, "PBEsol": 0.03}, "parts_of_PBEsol's_shift_eV": {"initial_state": 0.42, "final_state": -0.39}, "change_eV": {"HSE06": 0.47, "r²SCAN": 0.45, "PBEsol": 0.41}, "parts_of_PBEsol's_change_eV": {"initial_state": 0.38, "final_state": 0.03}}, {"atom": "Hf48", "which": "2.3 Å from the defect's centre", "place": "1.0 Å into the orthorhombic Hf₀.₅Zr₀.₅O₂ from interface 1", "bonds_angstrom": {"O197": 1.943, "O118": 1.988, "O128": 2.005, "O241": 2.107, "O107": 2.161}, "iao_charge": 1.6, "Hf 4f shift, eV": {"HSE06": 0.69, "r²SCAN": 0.64, "PBEsol": 0.61}, "parts_of_PBEsol's_shift_eV": {"initial_state": 0.4, "final_state": 0.21}, "change_eV": {"HSE06": 0.1, "r²SCAN": 0.08, "PBEsol": 0.06}, "parts_of_PBEsol's_change_eV": {"initial_state": 0.03, "final_state": 0.03}}, {"atom": "O135", "which": "3.7 Å from the defect's centre", "place": "1.7 Å into the amorphous SiO₂ from interface 1", "bonds_angstrom": {"Si169": 1.619, "Si154": 1.62}, "bond_angles_degrees": [116], "iao_charge": -0.9, "O 1s shift, eV": {"HSE06": 2.09, "r²SCAN": 2.11, "PBEsol": 1.95}, "parts_of_PBEsol's_shift_eV": {"initial_state": 0.66, "final_state": 1.29}, "change_eV": {"HSE06": 2.41, "r²SCAN": 2.38, "PBEsol": 2.23}, "parts_of_PBEsol's_change_eV": {"initial_state": 1.73, "final_state": 0.5}}], "near_atoms_angstrom": {"O197": [0.81, -1.27, -0.15], "O242": [-1.9, 0.01, -0.71], "Si154": [-1.93, 0.24, 0.92], "Hf48": [1.59, -0.23, -1.61], "O237": [-1.06, 1.51, 1.4], "O128": [0.19, 0.94, -2.43], "O141": [-1.66, -1.02, 1.85], "Si175": [0.15, -2.67, 0.3], "O240": [0.51, -0.23, 2.98], "O250": [-1.28, -2.73, -0.51], "Si166": [-0.47, -1.52, 2.83], "O241": [3.23, 0.3, -0.39], "O193": [0.17, -2.73, 1.93], "O196": [-1.78, 2.76, -0.69], "Si159": [-1.23, 3.01, 0.84], "O239": [2.3, 2.28, 1.22], "Zr44": [-2.28, -1.66, -2.01], "O135": [-3.52, 0.53, 1.08]}, "PBEsol's initial-state changes of the near atoms' lines, with no hole, eV": {"O197 1s": 0.31, "O242 1s": -0.92, "Si154 2p": 0.38, "Hf48 4f": 0.03, "O237 1s": 1.16, "O128 1s": 0.55, "O141 1s": 0.55, "Si175 2p": 0.23, "O240 1s": 0.18, "O250 1s": 0.47, "Si166 2p": 0.21, "O241 1s": 0.42, "O193 1s": 0.1, "O196 1s": 1.03, "Si159 2p": 1.44, "O239 1s": 0.69, "Zr44 3d": 0.28}}, {"charge": "0", "net_spin_moment_mu_B": 0, "Fermi levels at which our DFT code's HSE06 has it lowest of the charges that stayed at the defect, in eV over the valence edge of orthorhombic Hf₀.₅Zr₀.₅O₂ where that layer comes nearest, in a gap of 5.57 eV": [4.2, 5.57], "place": "0.6 Å into the amorphous SiO₂ from interface 1", "new_bonds_angstrom": {"Zr31–O130": 2.7, "Zr42–O199": 2.49, "Hf49–O250": 2.24, "Si154–Si169": 2.27}, "broken_bonds_angstrom": {"Zr42–O197": 3.65, "Si169–O242": 2.61}, "atoms_with_a_hole": [{"atom": "Si154", "which": "2.6 Å from the defect's centre", "place": "1.6 Å into the amorphous SiO₂ from interface 1", "bonds_angstrom": {"O141": 1.607, "O237": 1.626, "O242": 1.664, "Si169": 2.27}, "iao_charge": 1.37, "Si 2p shift, eV": {"HSE06": -1.37, "r²SCAN": -1.45, "PBEsol": -1.35}, "parts_of_PBEsol's_shift_eV": {"initial_state": -0.6, "final_state": -0.75}, "change_eV": {"HSE06": -1.04, "r²SCAN": -1.08, "PBEsol": -0.97}, "parts_of_PBEsol's_change_eV": {"initial_state": -0.64, "final_state": -0.33}}, {"atom": "Hf48", "which": "2.3 Å from the defect's centre", "place": "1.1 Å into the orthorhombic Hf₀.₅Zr₀.₅O₂ from interface 1", "bonds_angstrom": {"O197": 1.944, "O128": 1.977, "O118": 2.029, "O241": 2.048, "O107": 2.157}, "iao_charge": 1.6, "Hf 4f shift, eV": {"HSE06": 0.11, "r²SCAN": 0.08, "PBEsol": 0.1}, "parts_of_PBEsol's_shift_eV": {"initial_state": -0.15, "final_state": 0.25}, "change_eV": {"HSE06": -0.49, "r²SCAN": -0.48, "PBEsol": -0.45}, "parts_of_PBEsol's_change_eV": {"initial_state": -0.51, "final_state": 0.06}}, {"atom": "O135", "which": "4.4 Å from the defect's centre", "place": "0.7 Å into the amorphous SiO₂ from interface 1", "bonds_angstrom": {"Si159": 1.6, "Hf50": 2.03}, "bond_angles_degrees": [100], "iao_charge": -0.87, "O 1s shift, eV": {"HSE06": -0.31, "r²SCAN": -0.26, "PBEsol": -0.28}, "parts_of_PBEsol's_shift_eV": {"initial_state": -0.97, "final_state": 0.69}, "change_eV": {"HSE06": 0.01, "r²SCAN": 0.0, "PBEsol": 0.01}, "parts_of_PBEsol's_change_eV": {"initial_state": 0.1, "final_state": -0.09}}], "near_atoms_angstrom": {"O197": [0.75, -1.21, -0.14], "O242": [-2.04, -0.06, -0.64], "Hf48": [1.5, -0.28, -1.67], "Si175": [0.12, -2.61, 0.31], "Si154": [-2.44, 0.0, 0.98], "O128": [0.21, 1.0, -2.45], "O237": [-1.9, 1.38, 1.64], "O241": [2.83, 0.64, -0.41], "O141": [-1.89, -1.16, 1.95], "O196": [-1.38, 2.57, -0.64], "O240": [0.31, -0.15, 2.98], "O250": [-1.31, -2.74, -0.47], "Si166": [-0.6, -1.5, 2.84], "O193": [0.13, -2.65, 1.95], "Zr44": [-2.36, -1.73, -1.99], "Si159": [-2.22, 2.73, 0.79], "Zr43": [-0.05, 3.15, -2.14], "O135": [-3.66, 2.52, 0.14]}, "PBEsol's initial-state changes of the near atoms' lines, with no hole, eV": {"O197 1s": -0.25, "O242 1s": -1.41, "Hf48 4f": -0.51, "Si175 2p": -0.26, "Si154 2p": -0.64, "O128 1s": 0.21, "O237 1s": 0.03, "O241 1s": -0.03, "O141 1s": -0.01, "O196 1s": 0.02, "O240 1s": -0.08, "O250 1s": 0.05, "Si166 2p": -0.2, "O193 1s": -0.31, "Zr44 3d": -0.17, "Si159 2p": 0.03, "Zr43 3d": 0.16}}], "agreement_of_the_functionals_on_the_changes": {"margin": 0.1, "all methods": {"on_each_atom's_sign": {"agree": 4, "disagree": 0, "too_close_to_tell": 2}, "on_each_pair's_order": {"agree": 14, "disagree": 0, "too_close_to_tell": 1}}, "r²SCAN against HSE06": {"on_each_atom's_sign": {"agree": 4, "disagree": 0, "too_close_to_tell": 2}, "on_each_pair's_order": {"agree": 14, "disagree": 0, "too_close_to_tell": 1}, "mean_difference": -0.0183, "mean_absolute_difference_as_percent_of_the_mean_size": 2.9, "mean_absolute_difference_in_changes_between_atoms_as_percent_of_their_mean_size": 1.5}, "PBEsol against HSE06": {"on_each_atom's_sign": {"agree": 4, "disagree": 0, "too_close_to_tell": 2}, "on_each_pair's_order": {"agree": 14, "disagree": 0, "too_close_to_tell": 1}, "mean_difference": -0.0283, "mean_absolute_difference_as_percent_of_the_mean_size": 8.6, "mean_absolute_difference_in_changes_between_atoms_as_percent_of_their_mean_size": 7.9}}, "median minutes for one hole on 32 CPUs, with each functional starting from the last one's orbitals": {"PBEsol": 6.7, "r²SCAN": 6.5, "HSE06": 39.9}, "run_times": ["single points of the ground state in VASP, in PBEsol, then r²SCAN, then HSE06, 3 runs (260 to 261 atoms): 3,934 to 6,824 s each on 32 vCPUs (AMD EPYC, Intel Xeon).", "single points with a core hole in VASP, in PBEsol, then r²SCAN, then HSE06, 21 runs (260 to 261 atoms): 2,379 to 4,830 s each on 32 vCPUs (AMD EPYC, Intel Xeon)."]}